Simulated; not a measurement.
{"formula": "Cu3AsS4", "space_group": "Pmn2_1", "property": "quasiparticle band gap", "method": {"name": "G₀W₀ from HSE06 with the DFT code's correction for the incomplete basis, without phonons or spin–orbit coupling, but for the values that name the coupling", "program": "The DFT code, with the basis correction from", "known_error": "In our tests on 40 compounds of Cu, G₀W₀ from HSE06 with the basis correction and the self-energy's diagonal alone missed 27 measured band gaps by 0.2 eV on average (by 5% in the median) and by 0.9 at worst, and was too wide in 20 and too narrow in 7. It lay from 0.15 eV above to 0.96 eV above the 13 measured optical gaps, which excitons can lower, and differed from them by 14% in the median. Spin–orbit coupling was included in 1 of those tests."}, "notes": ["For the gap with spin–orbit coupling, each band edge is moved as the coupling moves it in r²SCAN."], "structure": {"cell": {"a": 7.373, "b": 6.407, "c": 6.127}, "sites": [["Cu", "2a", 0, 0.1595, 0], ["Cu", "4b", 0.2494, 0.3285, 0.5047], ["As", "2a", 0, 0.83, 0.498], ["S", "2a", 0, 0.1575, 0.3719], ["S", "2a", 0, 0.8268, 0.8646], ["S", "4b", 0.2489, 0.6626, 0.3747]], "relaxed_in": "r²SCAN", "starting_structure": "a measured one from the Crystallography Open Database"}, "values": {"band_gap_eV": 1.15, "gap_type": "direct", "valence_top_at": "Γ", "conduction_bottom_at": "Γ", "least_direct_gap_eV": 1.15, "numerical_error_eV": 0.25, "quasiparticle_weight_at_valence_top": 0.74, "quasiparticle_weight_at_conduction_bottom": 0.77, "gap_between_the_same_states_in_HSE06_eV": 0.94, "gap_between_the_same_states_with_bare_exchange_eV": 7.9, "band_gap_with_spin_orbit_eV": 1.15, "least_direct_gap_with_spin_orbit_eV": 1.15}, "measured": ["Measured: band gap 1.3 eV (enargite).", "Measured: band gap 1.24 eV.", "Measured: smallest direct gap 1.44 eV (optical and photocurrent spectra)."], "ground_state": {"method": "r²SCAN", "program": "dft", "energy_above_hull_meV_per_atom": 24, "band_gap_eV": 0.16, "magnetic_order": "none"}, "notes_on_the_results": {"notes": ["On 32 k-points, with the screening and the empty bands cut off at 100 eV, G₀W₀'s gap is an unconverged 0.84 eV between the final edge states. Extrapolating the mesh, from 16 and 32 points, changes that by +0.03 eV. The DFT code's own correction for the incomplete basis, taken from two further runs on that finer mesh, one without it and one with it and with the program's own choice of bands and screening cutoff, changes it by +0.28 eV. The numerical error is about ±0.25 eV, mostly from the basis. The basis's share of that error isn't measured for this crystal, but is taken as 40% of the correction, and at least 0.25 eV.", "The compact d levels of Cu converge very slowly with the basis in GW, so where they form a band edge, the gap rests on the DFT code's correction for that basis, and may be off by a few tenths of an eV.", "Spin–orbit coupling changes r²SCAN's gap by under 0.02 eV.", "With the coupling, r²SCAN's least direct gap is 0.16 eV. Its bands are taken not to be inverted, since the states on the gap's two sides don't exchange their weights on the elements.", "As is usual, this G₀W₀ takes only the self-energy's diagonal, and linearises the quasiparticle equation. The weights Z are from the runs without the basis correction.", "The DFT code gives the quasiparticle levels and their correction for the basis, and our own scripts extrapolate them in k-points and interpolate them onto a denser mesh of k-points."]}, "run_times": {"this_property": ["G₀W₀@HSE06 quasiparticle energies with their ground state, 2 runs (16 atoms, 753 bands, 100 eV screening cutoff): 72 s (16 k-points) and 2.4 min (32 k-points) on 16 vCPUs (AMD EPYC).", "r²SCAN single point with band energies, 2 runs (16 atoms): 21 s (54 k-points, bands at 9 k-points) and 27 s (96 k-points, bands at 6 k-points) on 4 vCPUs (AMD EPYC).", "G₀W₀@HSE06 quasiparticle energies without the basis correction, with their ground state (16 atoms, 32 k-points, 753 bands, 100 eV screening cutoff): 5.2 min on 4 vCPUs (Intel Xeon).", "G₀W₀@HSE06 quasiparticle energies with the basis correction, with their ground state (16 atoms, 32 k-points, 482 bands, 100 eV screening cutoff): 4.8 min on 4 vCPUs (Intel Xeon).", "r²SCAN+SOC single point with band energies, 2 runs (16 atoms, 54 k-points): 32 s (with a search for the band edges over many further k-points) and 37 s (bands at 9 k-points) on 16 vCPUs (AMD EPYC).", "Together these used 2.0 vCPU-hours."]}}